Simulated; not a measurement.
{"formula": "Ti5Fe4Pd", "space_group": "P4/mmm", "property": "Bader charges", "method": {"name": "r²SCAN, with Bader's analysis of the density", "program": "our DFT code", "known_error": "In our tests on over 100 crystals, our DFT code's and VASP's mean charges of an element differed by 0.01 e in the median, and by about 0.3 e at most, in perchlorates, where our DFT code's match a calculation with all the electrons."}, "notes": ["Sites are numbered by element in the order of the structure's list, and are given only where an element's atoms differ by 0.05 e or more.", "A Bader charge is not an oxidation state: in a salt it's usually smaller, and in an alloy it also counts how the atoms share the space.", "Our own script averages the atoms' charges, and gives any maximum of the density on a bond between two like atoms of a non-metal or metalloid to those atoms.", "Electrons between the atoms, as in an electride, count as an atom's unless the density has a maximum there.", "The remaining notes are on the crystal's structure and ground state.", "r²SCAN puts the magnetic metals Cr, Fe and Co too low in energy beside many of their compounds, so one that has been made can seem unstable, most of all where that element is among its competing phases.", "r²SCAN can give a metal moments that are too large, or that the real one lacks, and can choose the wrong order."], "caution": "The crystal's structure or ground state is in some doubt; see the notes after the results.", "structure": {"cell": {"a": 2.996, "c": 15.407}, "sites": [["Ti", "1a", 0, 0, 0], ["Ti", "2g", 0, 0, 0.1935], ["Ti", "2g", 0, 0, 0.3853], ["Fe", "2h", 0.5, 0.5, 0.0977], ["Fe", "2h", 0.5, 0.5, 0.2946], ["Pd", "1d", 0.5, 0.5, 0.5]], "relaxed_in": "r²SCAN", "starting_structure": "a calculated one from the Alexandria database"}, "values": {"mean_charges_e": {"Ti": 1.24, "Fe": -1.24, "Pd": -1.26}, "charges_of_unlike_sites_e": {"Ti1": 1.21, "Ti2": 1.22, "Ti3": 1.28}, "mean_basin_volumes_Å3": {"Ti": 10.2, "Fe": 16.8, "Pd": 20.4}}, "ground_state": {"method": "r²SCAN", "program": "our DFT code", "energy_above_hull_meV_per_atom": 9, "magnetic_order": "antiferromagnetic", "kind_of_order_is_decided_in_this_method": false}, "notes_on_the_results": {"notes": ["The remaining notes are on the crystal's structure and ground state.", "The magnetic order is undecided, since the lowest states are too close to rank with confidence."]}, "run_times": {"this_property": ["Our DFT code, r²SCAN single point with Bader charges (20 atoms, 338 k-points, spin-polarised): 2.3 min on 16 vCPUs (AMD EPYC)."]}}